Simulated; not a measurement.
{"formula": "Ba2Pd6BAs", "space_group": "R-3m", "property": "electric field gradients and quadrupole couplings", "method": {"name": "r²SCAN", "program": "dft", "known_error": "In our tests on 74 crystals, 83 quadrupole couplings of various elements lay typically 10% from the measured ones, and within 25% four times in five, though small ones can be far off."}, "notes": ["The gradients are for atoms at rest. Vzz is the tensor's principal value of largest size. A coupling is the size of eQVzz/h, for the isotope's tabulated quadrupole moment Q (Stone, IAEA, INDC(NDS)-0833, 2021)."], "caution": "Some of these results are doubtful; see the notes after them.", "values": {"sites": {"Ba": {"Vzz_1e21_V_per_m2": -2.65, "asymmetry": 0.0, "isotope": "137Ba", "quadrupole_coupling_size_MHz": 15.1, "highest_NQR_line_MHz": 7.57}, "Pd": {"Vzz_1e21_V_per_m2": null}, "B": {"Vzz_1e21_V_per_m2": 0.36, "asymmetry": 0.0, "isotope": "11B", "quadrupole_coupling_size_MHz": 0.351, "highest_NQR_line_MHz": 0.175}, "As": {"Vzz_1e21_V_per_m2": 0.64, "asymmetry": 0.0, "Vzz_axis": "along c", "isotope": "75As", "quadrupole_coupling_size_MHz": 4.83, "highest_NQR_line_MHz": 2.41}}}, "structure": {"cell": {"a": 6.04, "c": 18.562}, "sites": [["Ba", "6c", 0, 0, 0.2205], ["Pd", "18h", 0.1572, 0.8428, 0.6096], ["B", "3a", 0, 0, 0], ["As", "3b", 0, 0, 0.5]], "relaxed_in": "r²SCAN", "starting_structure": "a calculated one from the Alexandria database"}, "ground_state": {"method": "r²SCAN", "program": "dft", "energy_above_hull_meV_per_atom": 50, "magnetic_order": "none"}, "notes_on_the_results": {"notes": ["In 10²¹ V/m², Vzz comes out as −6.47 (asymmetry 0.28) at Pd. That isn't given as a value, since it's what is left of large parts that cancel, on which our codes have disagreed.", "By Löwdin's projections, As's p orbital along the axis of Vzz holds 1.28 electrons, and the two across it 1.26 each on average. These counts move charge from anions to cations, so they compare only between sites with like neighbours, and to about 0.03 electron. In our tests an imbalance of under 0.2 electron followed the gradient poorly.", "At Ba and B, a coarser mesh of k-points may change the gradient by up to a quarter, or by 0.04 × 10²¹ V/m² where it is small."]}, "run_times": {"this_property": ["r²SCAN single point with electric field gradients, 2 runs (10 atoms): 14 s (11×11×11 k-mesh) and 16 s (2,646 k-points) on 16 vCPUs (AMD EPYC).", "r²SCAN single point (10 atoms, 448 k-points): 30 s on 4 vCPUs (AMD EPYC).", "Together these used 10 vCPU-minutes."]}}